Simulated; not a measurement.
{"formula": "MoRh2Zn2", "space_group": "Cmmm", "property": "relaxed structure and formation energy", "method": {"name": "r²SCAN", "program": "dft", "known_error": "On alloys and other crystals with few anions or none in our tests, it missed measured formation enthalpies by 0.05 eV per atom and volumes by 1.5% on average. Its competing phases and elements may have used any of our builds. Put on one zero, their energies agreed within 0.13 meV per atom in nine of ten, but about one magnetic run in fifty ended in another state."}, "notes": ["A learned potential took the relaxation's first steps, and DFT finished it. No distortion of lower symmetry was looked for, except any that an order of spins or orbitals brings, so the crystal may be unstable against one.", "The hull is built from a list of measured and predicted phases of these elements, in the same method. Most of those were relaxed by a learned potential and then loosely by DFT, which in a few left the potential's cell as it was.", "In our tests the cohesive energies of 22 transition metals missed by 0.4 eV per atom on average, and a compound carries its elements' errors in proportion.", "The states at the Fermi level are averaged over about 0.1 eV.", "The formation energy is relative to bcc Mo, fcc Rh and hcp Zn.", "Our list of phases has no other structure of this formula, so none was compared."], "caution": "Some of these results are doubtful; see the notes after them.", "structure": {"cell": {"a": 2.786, "b": 18.661, "c": 2.801}, "sites": [["Mo", "2a", 0, 0, 0], ["Rh", "4j", 0, 0.4022, 0.5], ["Zn", "4i", 0, 0.1895, 0]], "relaxed_in": "r²SCAN", "before_relaxation": {"source": "a calculated one from the Alexandria database", "space_group": "Cmmm", "cell": {"a": 2.805, "b": 18.986, "c": 2.823}, "sites": [["Mo", "2a", 0, 0, 0], ["Rh", "4j", 0, 0.4031, 0.5], ["Zn", "4i", 0, 0.1898, 0]]}}, "values": {"formation_energy_eV_per_atom": -0.255, "energy_above_hull_meV_per_atom": 113, "cohesive_energy_eV_per_atom": 4.15, "band_gap_eV": 0.0, "states_at_fermi_level_per_eV_per_atom": 0.46, "unenhanced_sommerfeld_coefficient_mJ_per_K2_per_mol_of_atoms": 1.09, "density_g_per_cm3": 9.86, "volume_Å3_per_atom": 14.56, "magnetic_order": "none", "dimensions_of_bonding": 3, "is_polar": false, "nearest_neighbours_Å": {"Rh–Zn": 2.61, "Mo–Rh": 2.69}, "neighbours": {"Mo": "8 Rh at 2.69 Å and 4 Mo (2 at 2.79 and 2 at 2.80 Å) [cuboctahedron]", "Rh": "4 Zn at 2.61 Å, 4 Mo at 2.69 Å and 4 Rh (2 at 2.79 and 2 at 2.80 Å) [cuboctahedron]", "Zn": "4 Rh at 2.61 Å and 6 Zn (2 at 2.65, 2 at 2.79 and 2 at 2.80 Å)"}, "shortest_distances_of_other_pairs_Å": {"Mo–Zn": 3.54}, "lowest_mixture_of_other_formulas": [{"formula": "MoRh6Zn5", "space_group": "Cmmm", "share_of_atoms": 0.533, "formation_energy_eV_per_atom": -0.428, "structure_is_by_analogy": true}, {"formula": "Rh3Zn4", "space_group": "R-3", "share_of_atoms": 0.311, "formation_energy_eV_per_atom": -0.451, "structure_is_from": "Alexandria"}, {"formula": "Mo", "share_of_atoms": 0.156}], "energy_above_that_mixture_meV_per_atom": 113}, "notes_on_the_results": {"notes": ["In a separate calculation of its elastic constants at 0 K, a strain lowered the structure's energy, so it came out mechanically unstable. These values are for it undistorted.", "No lower state came from starting with parallel or opposed spins."]}, "run_times": {"relaxation_and_ground_state": ["The learned potential PET-MAD, first guess at the structure, which DFT may not use (5 atoms): 15 s on 4 vCPUs (AMD EPYC).", "r²SCAN single point, 10 runs: from 7 s (5 atoms, 140 k-points, spin-polarised) to 36 s (10 atoms, 280 k-points, spin-polarised, light settings) on 4 vCPUs, summing to 2.8 min.", "r²SCAN single point, 2 runs (10 atoms, spin-polarised, light settings): 13 s (400 k-points) and 19 s (280 k-points) on 16 vCPUs (Intel Xeon).", "r²SCAN relaxation (5 atoms, 630 k-points, 6 steps): 14 s on 4 vCPUs (AMD EPYC).", "r²SCAN relaxation (5 atoms, 1,440 k-points, 4 steps): 8 s on 16 vCPUs (Intel Xeon).", "r²SCAN single point with band energies (5 atoms, 630 k-points, bands at 529 k-points): 21 s on 4 vCPUs (Intel Xeon).", "Together these used 25 vCPU-minutes."]}}